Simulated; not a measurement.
{"formula": "Sr2Ni2Sn2N", "space_group": "C2/m", "property": "plasma frequency and Fermi velocity", "method": {"name": "r²SCAN", "program": "The DFT code and BoltzTraP2 26.3.1", "known_error": "In our tests on 28 metals, its plasma frequencies missed the measured ones by 13% in the median and were mostly too high, most of all in the magnets Fe and FeSn, at 1.7 and 2.6 times the measured."}, "notes": ["BoltzTraP2 interpolated the bands from 418 irreducible k-points. The sums over the Fermi surface are at 300 K, without spin–orbit coupling. The plasma frequency is Drude's, unscreened. All electrons are taken to have one mean free path λ, which isn't calculated. Correlations that make electrons heavier are left out."], "structure": {"cell": {"a": 11.641, "b": 4.153, "c": 7.546, "beta": 123.87}, "sites": [["Sr", "4i", 0.4399, 0, 0.1731], ["Ni", "4i", 0.1666, 0, 0.231], ["Sn", "4i", 0.1852, 0, 0.5928], ["N", "2a", 0, 0, 0]], "relaxed_in": "r²SCAN", "starting_structure": "a calculated one from the Alexandria database"}, "values": {"plasma_frequency_eV": 3.54, "rms_fermi_velocity_1e5_m_per_s": 4.78, "resistivity_times_mean_free_path_1e-16_ohm_m2": 19.7, "lowest_plasma_frequency_eV": 2.12, "highest_plasma_frequency_eV": 4.1, "resistivity_times_mean_free_path_along_best_axis_1e-16_ohm_m2": 15.1, "resistivity_times_mean_free_path_along_worst_axis_1e-16_ohm_m2": 50.4}, "ground_state": {"method": "r²SCAN", "program": "dft", "energy_above_hull_meV_per_atom": 8, "magnetic_order": "none"}, "notes_on_the_results": {"notes": ["The plasma frequency is 4.10 eV at 15° from the normal to the bc plane, 4.04 along b and 2.12 at 15° from c, with a root mean square of 3.54. On their own k-mesh, these sums have 0.45 states per eV and atom at the Fermi level.", "The resistivity times λ is 15.1 × 10⁻¹⁶ Ω m² along b, 15.2 at 16° from the normal to the bc plane and 50.4 at 16° from c, with a harmonic mean of 19.7."]}, "run_times": {"this_property": ["r²SCAN single point with band energies, 3 runs (7 atoms, 288 k-points): from 11 s (bands at 137 k-points) to 16 s (bands at 418 k-points) on 16 vCPUs (AMD EPYC), summing to 40 s.", "BoltzTraP2, band interpolation and Boltzmann transport, 2 runs (7 atoms, 5 bands): 4 s (137 irreducible k-points) and 4 s (418 irreducible k-points) on 4 vCPUs (AMD EPYC).", "Together these used 11 vCPU-minutes."]}}